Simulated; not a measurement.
{"formula": "Ba4Se3S", "space_group": "Cmmm", "property": "refractive index and optical absorption", "method": {"name": "r²SCAN+rVV10 by independent particles, moved to HSE06's gap, without excitons, local fields, phonons or spin–orbit coupling", "program": "dft", "known_error": "In our tests on 54 crystals with direct gaps over 1.2 eV, it missed the refractive index measured below the gap by 3% on average, while Abbe numbers were about a quarter too high, and absorption near the edge was often only half the measured."}, "notes": ["The onsets share the error of HSE06's gap. In our tests on 150 semiconductors to which it gave 1 to 4 eV, HSE06 missed the measured gap by 0.3 eV on average, and was up to about 1 eV too narrow in ionic ones.", "The remaining notes are on the crystal's structure and ground state.", "The gap in r²SCAN+rVV10 is typically 20 to 30% too narrow, by our tests."], "caution": "Some of these results are doubtful; see the notes after them.", "structure": {"cell": {"a": 9.271, "b": 13.11, "c": 4.634}, "sites": [["Ba", "4g", 0.2446, 0, 0], ["Ba", "4j", 0, 0.2472, 0.5], ["Se", "2c", 0.5, 0, 0.5], ["Se", "4e", 0.25, 0.25, 0], ["S", "2d", 0, 0, 0.5]], "relaxed_in": "r²SCAN+rVV10", "starting_structure": "a calculated one from the Alexandria database"}, "values": {"refractive_index_at_long_wavelengths": 2.17, "electronic_permittivity": 4.71, "refractive_index_at_589_nm": 2.29, "birefringence_at_long_wavelengths": 0.001, "birefringence_at_589_nm": 0.001, "abbe_number": 11, "onset_of_direct_absorption_at_1_per_μm_eV": 3.04, "onset_above_band_gap_eV": 0.19, "onset_of_direct_absorption_at_10_per_μm_eV": 3.3, "direct_absorption_at_589_nm_per_μm": 0, "efficiency_of_an_ideal_solar_cell_0.5_μm_thick_by_direct_absorption_percent": 4.0}, "ground_state": {"method": "r²SCAN+rVV10", "program": "dft", "energy_above_hull_meV_per_atom": 5, "magnetic_order": "none"}, "notes_on_the_results": {"notes": ["Every transition is moved up by 0.52 eV, which makes the least direct gap 2.85 eV, as in HSE06. That is also its band gap.", "The transition across r²SCAN+rVV10's least direct gap, at Γ, is weak: its Kane energy 2|p|²/m is 0.03 eV, as a mean over polarisations (0.07 along a, 0.00 along b and 0.01 along c). That is summed over the 3 transitions within about 0.03 eV of the lowest. The first transition at that point whose mean Kane energy is 1 eV or more lies 0.19 eV higher.", "The polarisations' onsets lie close together: their spread, from where one reaches 1 per μm to where all do, is 0.01 eV.", "Up to 10 eV, the mean ε₂, smoothed by 0.1 eV, has peaks of 7.4 at 6.6 eV and 7.5 at 7.4 eV.", "Sunlight (AM1.5G) offers 2.7 mA/cm² above the band gap of 2.85 eV, of which a film 500 nm thick on a mirror, with no reflection at its front, absorbs 1.7. With only the radiative loss of a perfect absorber with that gap, a film's efficiency would be 4.0%.", "Spin–orbit coupling, which is left out, narrows the least direct gap by 0.13 eV, and may move the onsets by as much. The Abbe number would be lower, with the edge so near to blue light."]}, "run_times": {"this_property": ["HSE06 single point with band energies (8 atoms, 45 k-points, bands at 7 k-points): 35 s on 16 vCPUs (AMD EPYC).", "r²SCAN+rVV10 single point with independent-particle optics, 2 runs (8 atoms, 54 k-points): 23 s (1 k-point for the optics, 37 empty bands) and 7.5 min (69 empty bands, k·p interpolation between the k-points) on 4 vCPUs (AMD EPYC).", "Together these used 41 vCPU-minutes."]}}